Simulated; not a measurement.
{"material": "amorphous Hf₅₂Nb₃₁Ta₁₇ oxide", "family": "amorphous high-κ oxides", "design": {"base": "Hf", "second": "Ta", "second_percent": 17, "third": "Nb", "third_percent": 31, "fourth": null, "fourth_percent": 0, "nitrogen": 0}, "nominal_atomic_percent": {"Hf": 16.05, "Nb": 9.57, "O": 69.14, "Ta": 5.25}, "method": "One cell of this glass, which learned potentials quenched from the melt and DFT then relaxed. One cell's values scatter about the glass's. Springs kept the hot anions from pairing. So fast a quench leaves more disorder than a real glass has, and the composition may really crystallise or unmix. VASP then calculated the cells in r²SCAN+rVV10 at one k-point, without spin. A cell counts as relaxed if no force is over 0.15 eV/Å. A learned potential proposes how the ions follow a strain or a field, and directions in which it slides are pinned. That can leave one cell's modulus a fifth too high. The moduli are Voigt's averages, an upper bound. Neighbours are counted within 1.32 times the cation's usual distance to its three nearest anions, and their means are over the cations. The mean bond length averages each kind of bond's median. The formation energy is from the elements' crystals and molecules, whose runs had their own cutoff and k-meshes, with no correction. The electrons' responses are plain r²SCAN's. The spectrum is of independent electrons on a finer mesh, with the empty bands raised by HSE06's shift. Tauc's line is fitted where α is 30,000 to 200,000 per cm, and no gap is given where it ends well below the cells' lowest transitions. The index is at 633 nm, from ε∞ in a finite field, with that spectrum's dispersion.", "check_against_measurements": {"summary": "Against measurements on dense films and bulk glasses of oxides and oxynitrides, this method's mean error, and its root-mean-square error in a change, were: density 1% low and 5% (45 cases); Young's modulus 18% low and 21% (29 cases); index 1% high and 3% (34 cases); dielectric constant κ 3% low and 37% (76 cases); Tauc gap 13% low and 23% (31 cases, and 1 with no value). Over amorphous materials of all sorts, they were 1% high and 2% for 50 bond lengths, and 1% high and 13% for 53 coordination numbers. No formation energy or thermal conductivity was compared.", "properties": {"density": {"bar": "met", "least_change_taken_as_resolved": "12%"}, "Young's modulus": {"bar": "missed, with an error in a change of 21% (23% among films), against a bar of 11% and 64% for predicting no change", "least_change_taken_as_resolved": "26%"}, "refractive index": {"bar": "missed, with an error in a change of 4.1% among films, against a bar of 3.5% and 19% for predicting no change", "least_change_taken_as_resolved": "7%"}, "dielectric constant κ": {"bar": "missed, with an error in a change of 37% (45% among films), against a bar of 15% and 90% for predicting no change", "least_change_taken_as_resolved": "57%"}, "Tauc gap": {"bar": "missed, with an error in a change of 23%, against a bar of 9% and 39% for predicting no change", "least_change_taken_as_resolved": "26%"}, "mean bond length": {"bar": "missed, with an error in a change of 2.7% among films, against a bar of 2% and 22% for predicting no change", "least_change_taken_as_resolved": "4%"}, "mean coordination number": {"bar": "missed, with an error in a change of 13% (15% among films), against a bar of 10% and 69% for predicting no change", "least_change_taken_as_resolved": "17%"}}}, "atoms_in_the_cell": {"Hf": 16, "Nb": 11, "O": 72, "Ta": 5}, "density_g_per_cm3": 7.244, "youngs_modulus_gpa": 105.675, "mean_coordination": 5.906, "mean_bond_length_angstrom": 2.04, "formation_energy_ev_per_atom": -3.286, "bulk_modulus_gpa": 83.259, "shear_modulus_gpa": 41.008, "failures": [], "structure_from_the_learned_potential": {"cubic_cell_side_angstrom": 11.12, "positions_angstrom": {"Hf": [[3.235, 6.022, 9.671], [1.904, 1.773, 4.391], [5.748, 9.405, 8.218], [3.112, 10.115, 2.804], [5.605, 7.772, 2.187], [9.773, 1.72, 3.291], [4.897, 2.484, 3.148], [11.042, 9.353, 3.359], [0.331, 0.533, 8.904], [6.289, 3.623, 9.099], [7.706, 7.758, 5.356], [7.675, 4.709, 4.464], [0.569, 2.528, 0.732], [9.665, 6.409, 2.371], [7.1, 7.092, 10.194], [1.841, 7.127, 1.91]], "Nb": [[2.779, 10.193, 6.15], [6.912, 0.175, 5.415], [8.71, 9.819, 1.013], [4.586, 4.83, 1.166], [5.556, 10.989, 0.711], [8.088, 3.801, 1.3], [3.818, 5.143, 4.434], [0.597, 5.251, 4.626], [9.4, 3.418, 7.464], [1.463, 6.944, 7.125], [9.532, 8.695, 8.601]], "O": [[9.709, 10.973, 2.503], [1.141, 6.315, 9.258], [7.27, 8.521, 0.84], [9.602, 2.616, 1.385], [9.236, 7.125, 9.825], [9.979, 4.647, 8.745], [0.318, 7.339, 3.466], [0.367, 4.279, 11.039], [6.541, 7.463, 3.779], [7.456, 0.124, 0.709], [4.641, 4.509, 10.343], [7.012, 5.58, 8.872], [0.853, 10.744, 6.929], [10.49, 1.89, 7.51], [1.374, 9.208, 1.955], [5.138, 1.484, 1.266], [3.344, 1.037, 3.126], [3.547, 3.632, 2.056], [5.715, 4.101, 4.344], [2.457, 2.336, 0.053], [4.658, 6.289, 5.573], [8.138, 2.947, 3.34], [11.008, 1.205, 4.892], [9.663, 9.683, 10.641], [3.935, 9.77, 4.803], [1.559, 10.472, 4.171], [0.093, 8.208, 8.097], [6.25, 11.009, 7.136], [4.961, 2.097, 9.265], [1.296, 10.146, 9.774], [9.158, 3.951, 5.712], [8.776, 8.164, 7.063], [2.538, 4.254, 8.891], [10.65, 4.822, 3.06], [7.461, 3.372, 10.73], [5.861, 6.458, 0.597], [10.896, 1.357, 10.547], [9.675, 10.645, 8.058], [6.079, 3.707, 1.73], [3.58, 8.132, 2.393], [2.909, 5.879, 0.61], [7.859, 5.365, 2.538], [0.632, 1.977, 2.67], [5.283, 7.323, 9.077], [8.623, 0.972, 5.4], [7.108, 5.87, 6.154], [9.464, 8.491, 2.272], [10.097, 9.603, 5.161], [5.064, 4.47, 7.644], [6.068, 8.153, 6.713], [0.879, 3.518, 5.009], [7.719, 2.832, 7.906], [5.354, 9.919, 2.236], [1.809, 8.405, 6.098], [2.287, 5.63, 5.711], [9.087, 5.34, 0.529], [2.125, 1.383, 8.628], [3.296, 6.747, 7.769], [0.104, 6.787, 0.795], [3.014, 8.038, 10.42], [3.371, 10.551, 0.666], [11.099, 6.064, 6.274], [7.392, 9.716, 4.726], [4.657, 5.936, 2.794], [5.895, 1.11, 4.234], [8.956, 6.504, 4.391], [7.406, 8.874, 9.224], [3.602, 9.8, 7.973], [2.16, 5.635, 3.321], [2.845, 0.908, 5.96], [3.423, 3.227, 4.565], [5.109, 10.286, 10.029]], "Ta": [[3.07, 9.787, 10.054], [10.714, 5.77, 10.269], [5.552, 6.23, 7.308], [3.169, 2.636, 9.492], [10.282, 11.115, 6.192]]}}, "structure_relaxed_by_dft": {"cubic_cell_side_angstrom": 11.08, "positions_angstrom": {"Hf": [[3.241, 6.006, 9.612], [1.908, 1.759, 4.431], [5.643, 9.283, 8.212], [3.072, 10.11, 2.761], [5.568, 7.776, 2.155], [9.786, 1.763, 3.257], [4.92, 2.45, 3.159], [10.972, 9.351, 3.347], [0.414, 0.536, 8.913], [6.35, 3.593, 9.013], [7.681, 7.708, 5.347], [7.651, 4.672, 4.42], [0.655, 2.616, 0.785], [9.604, 6.415, 2.312], [7.071, 7.026, 10.146], [1.809, 7.13, 1.869]], "Nb": [[2.759, 10.134, 6.106], [6.861, 0.164, 5.494], [8.624, 9.812, 1.036], [4.579, 4.83, 1.159], [5.471, 10.993, 0.653], [8.078, 3.781, 1.271], [3.739, 5.056, 4.328], [0.497, 5.246, 4.575], [9.453, 3.422, 7.376], [1.443, 6.881, 7.067], [9.478, 8.71, 8.592]], "O": [[9.666, 10.967, 2.514], [1.185, 6.267, 9.165], [7.207, 8.486, 0.828], [9.635, 2.64, 1.366], [9.179, 7.107, 9.771], [9.954, 4.681, 8.653], [0.271, 7.332, 3.413], [0.333, 4.307, 10.957], [6.556, 7.514, 3.728], [7.375, 0.151, 0.729], [4.635, 4.464, 10.288], [7.013, 5.547, 8.801], [0.886, 10.74, 6.941], [10.594, 1.938, 7.542], [1.331, 9.212, 1.943], [5.036, 1.519, 1.245], [3.337, 1.056, 3.143], [3.571, 3.783, 2.32], [5.711, 4.067, 4.28], [2.588, 2.561, 0.204], [4.618, 6.187, 5.484], [8.098, 2.907, 3.282], [10.943, 1.216, 4.897], [9.554, 9.656, 10.616], [3.914, 9.734, 4.744], [1.545, 10.472, 4.169], [0.027, 8.114, 8.055], [6.116, 10.911, 7.164], [5.084, 2.051, 9.346], [1.096, 9.939, 9.735], [9.206, 3.908, 5.597], [8.69, 8.27, 7.03], [2.57, 4.129, 8.834], [10.61, 4.799, 2.936], [7.491, 3.34, 10.665], [5.806, 6.412, 0.58], [11.058, 1.354, 10.594], [9.69, 10.656, 8.099], [6.059, 3.677, 1.677], [3.535, 8.129, 2.341], [2.892, 5.85, 0.586], [7.812, 5.344, 2.496], [0.685, 1.976, 2.686], [5.214, 7.209, 9.045], [8.56, 0.967, 5.639], [7.084, 5.812, 6.086], [9.379, 8.49, 2.286], [10.09, 9.573, 5.167], [5.083, 4.358, 7.572], [6.023, 8.06, 6.679], [0.85, 3.522, 4.935], [7.785, 2.815, 7.832], [5.285, 9.916, 2.177], [1.761, 8.361, 6.056], [2.21, 5.619, 5.628], [9.019, 5.365, 0.473], [2.401, 1.033, 8.982], [3.31, 6.629, 7.67], [0.087, 6.814, 0.74], [3.002, 8.049, 10.312], [3.276, 10.577, 0.633], [10.999, 6.027, 6.264], [7.398, 9.698, 4.772], [4.668, 5.965, 2.762], [5.918, 1.112, 4.258], [8.946, 6.448, 4.357], [7.33, 8.802, 9.193], [3.526, 9.669, 7.924], [2.084, 5.641, 3.266], [2.861, 0.895, 5.999], [3.432, 3.185, 4.685], [5.024, 10.233, 9.973]], "Ta": [[2.93, 9.829, 9.963], [10.668, 5.796, 10.174], [5.469, 6.151, 7.218], [3.294, 2.61, 9.573], [10.249, 0.003, 6.209]]}}, "run_times": ["melt and quench on the learned potential PET-MAD-S 1.6 (with VASP's single points, to correct its pressure), 6 runs (97 to 104 atoms): 6,403 to 7,323 s each on 4 vCPUs (AMD EPYC).", "r²SCAN+rVV10 relaxation in VASP, 6 runs (97 to 104 atoms): 302 to 1,619 s each on 16 vCPUs (AMD EPYC, Intel Xeon).", "r²SCAN response to a field in VASP, 4 runs (97 to 104 atoms): 1,850 to 2,502 s each on 16 vCPUs (AMD EPYC, Intel Xeon).", "r²SCAN+rVV10 force constants in VASP, 4 runs (97 to 104 atoms): 515 to 770 s each on 16 vCPUs (AMD EPYC).", "r²SCAN+rVV10 elastic constants in VASP, 4 runs (97 to 104 atoms): 931 to 1,492 s each on 16 vCPUs (Intel Xeon).", "HSE06 levels in VASP, 4 runs (97 to 104 atoms): 203 to 241 s each on 16 vCPUs (AMD EPYC, Intel Xeon).", "r²SCAN optical spectrum in VASP, 4 runs (97 to 104 atoms): 636 to 828 s each on 16 vCPUs (AMD EPYC, Intel Xeon).", "r²SCAN+rVV10 elastic constants in VASP, with no result, 2 runs: 937 to 1,151 s each on 16 vCPUs (Intel Xeon).", "r²SCAN response to a field in VASP (again, by damped steps, as the Born charges had missed their sum rule) (97 atoms): 2,893 s on 16 vCPUs (AMD EPYC)."]}